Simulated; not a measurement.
{"formula": "Hg3AsS4Cl", "space_group": "P6_3mc", "property": "relaxed structure and ground state", "method": {"name": "r²SCAN0", "program": "dft", "in_general": "The crystal is relaxed with density functional theory in a plane-wave PAW code, using r²SCAN0, a hybrid of r²SCAN with a quarter of exact exchange, with spin. DFT starts from a learned potential's guess (PET-MAD or PET-OMat) where that lies near the starting structure, and from the starting structure too where the guess goes far. A few collinear magnetic orders are tried wherever a moment survives, and the relaxation keeps the starting symmetry unless such an order lowers it. All this is at 0 K, for perfectly ordered crystals, without zero-point energy, spin–orbit coupling, a Hubbard U or long-range dispersion forces. Here r²SCAN relaxes each crystal first and searches its magnetic orders. r²SCAN0 then relaxes it again on a coarser k-mesh, and its energy is corrected to the usual mesh by the change that r²SCAN shows between the two. In HSE06, where we tested it, that leaves an error of about 2 meV per atom in an insulator, and up to 20 in a metal. Where both functionals give a crystal no moments and a gap of over 0.15 eV, and r²SCAN shows that the coarser mesh displaces its structure, that is corrected in the same way.", "caveats": ["Here k is in the reciprocal axes of the conventional cell. r²SCAN0 is meant for wide gaps. In our tests, those that it put under 5 eV were 0.8 eV too wide on average."]}, "values": {"volume_Å3_per_atom": 24.96, "density_g_per_cm3": 6.21, "formation_energy_eV_per_atom": -0.374, "band_gap_eV": 3.25, "least_direct_gap_eV": 3.64, "magnetic_order": "none"}, "structure": {"cell": {"a": 7.468, "c": 9.304}, "sites": [["Hg", "6c", 0.497, 0.503, 0], ["As", "2a", 0, 0, 0.0166], ["S", "2b", "1/3", "2/3", 0.1319], ["S", "6c", 0.1484, 0.8516, 0.3877], ["Cl", "2b", "1/3", "2/3", 0.7095]], "relaxed_in": "r²SCAN0", "starting_structure": "a measured one from the Crystallography Open Database", "before_relaxation": {"space_group": "P6_3mc", "cell": {"a": 7.431, "c": 9.003}, "sites": [["Hg", "6c", 0.4959, 0.5041, 0], ["As", "2a", 0, 0, 0.0227], ["S", "2b", "1/3", "2/3", 0.1387], ["S", "6c", 0.1486, 0.8514, 0.3859], ["Cl", "2b", "1/3", "2/3", 0.7193]]}}, "measured": ["Measured at an unlisted temperature: a = 7.431 Å and c = 9.003 Å (Inorganic Chemistry, 2000; COD 4321633). The relaxed volume is 4.4% larger. In the measured cell, the relaxed fractional coordinates put every atom within 0.08 Å of its measured place."], "notes_on_the_results": {"notes": ["Relaxed Hg₃AsS₄Cl: space group P6_3mc, 18 atoms in the primitive cell, 24.96 Å³ per atom, 6.21 g/cm³", "Neighbours: Hg has 3 S (1 at 2.45 and 2 at 2.53 Å) and 2 Cl at 2.94 and 3.43 Å. As has 3 S at 2.26 Å [AsS₃ trigonal pyramid]. S1 has 3 Hg at 2.45 Å. S2 has 1 As at 2.26 Å and 2 Hg at 2.53 Å. Cl has 6 Hg (3 at 2.94 and 3 at 3.43 Å). The shortest Hg–Hg distance is 3.67 Å and Hg–As 3.74 Å.", "The strongest bonds, judged by their lengths, form layers, and the shortest contact between those is S–S at 3.37 Å.", "Formation energy: −0.374 eV per atom, from bcc Hg (space group Im-3m; r²SCAN0 puts this form 18 meV per atom lower than α-Hg), grey As (space group R-3m), orthorhombic S₈ (space group Fddd) and Cl₂ molecules.", "Magnetism: no moments.", "r²SCAN had relaxed the crystal to 25.14 Å³ per atom.", "Band gap (r²SCAN0): 3.25 eV, indirect, from K to a point near k = (0, 0, 0.2). The least direct gap is 3.64 eV, at a point near k = (0.03, 0.02, 0). On this structure r²SCAN's gap is 1.80 eV, and its least direct gap is 2.16 eV. Here k is in the reciprocal axes of the conventional cell. r²SCAN0 is meant for wide gaps. In our tests, those that it put under 5 eV were 0.8 eV too wide on average."]}, "run_times": {"this_calculation": ["The learned potential PET-MAD, first guess at the structure, which DFT may not use (18 atoms): 10 s on 4 vCPUs (AMD EPYC).", "r²SCAN single point, 3 runs (18 atoms): from 13 s (18 k-points) to 22 s (100 k-points) on 4 vCPUs (AMD EPYC), summing to 53 s.", "r²SCAN relaxation (18 atoms, 3×3×3 k-mesh, 6 steps): 17 s on 4 vCPUs (AMD EPYC).", "r²SCAN relaxation (18 atoms, 100 k-points, 2 steps): 10 s on 16 vCPUs (AMD EPYC).", "r²SCAN0 relaxation (18 atoms, 18 k-points, 5 steps): 2.4 min on 16 vCPUs (AMD EPYC).", "r²SCAN single point with band energies (18 atoms, 3×3×3 k-mesh, bands at 35 k-points): 28 s on 16 vCPUs (Intel Xeon).", "r²SCAN single point with band energies, 2 runs (18 atoms, 3×3×3 k-mesh): 14 s (bands at 12 k-points) and 30 s (bands at 14 k-points) on 4 vCPUs (AMD EPYC).", "r²SCAN0 single point with band energies (18 atoms, 3×3×3 k-mesh, bands at 2 k-points): 55 s on 16 vCPUs (AMD EPYC).", "Together these used 71 vCPU-minutes."]}}